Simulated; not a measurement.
{"formula": "Pt9Ga2Sb", "space_group": "P4/mmm", "property": "Bader charges", "method": {"name": "r²SCAN, with Bader's analysis of the density", "program": "our DFT code", "known_error": "In our tests on over 100 crystals, our DFT code's and VASP's mean charges of an element differed by 0.01 e in the median, and by about 0.3 e at most, in perchlorates, where our DFT code's match a calculation with all the electrons."}, "notes": ["Sites are numbered by element in the order of the structure's list, and are given only where an element's atoms differ by 0.05 e or more.", "A Bader charge is not an oxidation state: in a salt it's usually smaller, and in an alloy it also counts how the atoms share the space.", "Our own script averages the atoms' charges, and gives any maximum of the density on a bond between two like atoms of a non-metal or metalloid to those atoms.", "Electrons between the atoms, as in an electride, count as an atom's unless the density has a maximum there.", "The values leave out spin–orbit coupling."], "structure": {"cell": {"a": 3.957, "c": 11.861}, "sites": [["Pt", "1a", 0, 0, 0], ["Pt", "2e", 0, 0.5, 0.5], ["Pt", "2g", 0, 0, 0.3367], ["Pt", "4i", 0, 0.5, 0.175], ["Ga", "2h", 0.5, 0.5, 0.3425], ["Sb", "1c", 0.5, 0.5, 0]], "relaxed_in": "r²SCAN", "starting_structure": "a calculated one from the Alexandria database"}, "values": {"mean_charges_e": {"Pt": -0.34, "Ga": 0.99, "Sb": 1.1}, "charges_of_unlike_sites_e": {"Pt1": -0.4, "Pt2": -0.36, "Pt3": -0.31, "Pt4": -0.33}, "mean_basin_volumes_Å3": {"Pt": 16.7, "Ga": 10.4, "Sb": 14.7}}, "ground_state": {"method": "r²SCAN", "program": "our DFT code", "energy_above_hull_meV_per_atom": 28, "magnetic_order": "none"}, "run_times": {"this_property": ["Our DFT code, r²SCAN single point with Bader charges (12 atoms, 486 k-points): 43 s on 4 vCPUs (AMD EPYC)."]}}